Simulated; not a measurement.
{"series": "XPS lines: interstitial H in a stack of HfO₂/SiO₂ on Si₀.₇₅Ge₀.₂₅(001), by its depth at interface 1, the upper (001) face of Si₀.₇₅Ge₀.₂₅ under SiO₂", "what_changes": "its depth. The atom with the hole differs too, as each member says", "about": "These values are gathered from the members' own records, and the series may have further members that aren't given here. A pair of members is compared in the methods that have both. The methods disagree on it if two put it in opposite orders, each by more than any stated margin, and it's otherwise too close to tell if one is within that margin. Signs are counted likewise. A percentage is null where the mean size is within the margin. Agreement between methods doesn't show that they're right.", "quantities": [{"quantity": "the change that the defect makes in an atom's Si 2p binding energy, in eV, with the defect in charge +1", "methods_and_checks": ["XPS binding energies by ΔSCF in VASP 6.6.1, with plane waves to 420 eV and PAW potentials, in the screened hybrid HSE06, the meta-GGA r²SCAN and the GGA PBEsol, each self-consistent. A binding energy is the total energy with one core electron taken from one atom, less the ground state's, with the atoms held. The valence electrons relax about the hole. The hole is spherical and has no spin, and the other core electrons are frozen, so there are no multiplets, spin–orbit splittings, satellites or widths. The structures were relaxed beforehand in our DFT code's HSE06. The runs have the one k-point (¼, ¼, ¼). The electron leaves the cell, and the hole's periodic images are removed by this study's own solution of Komsa and Pasquarello's model, with the layers' calculated optical permittivities. That leaves a lone hole at its nearest interface, with the thick layer on each side going on for ever, and with any layer of under 8.5 Å between them as it is. No layer has free carriers. The defect has the lowest form that a search found near its site, from starts that were built by rule or proposed by learned potentials. It's named as it was built, and its bonds show what it became. Only a few of the added and near atoms have a hole. Most near ones were picked for a bond to an added atom or for the largest change of their potential in our DFT code, so they aren't typical. Each charge has the spin that a search for lower electronic states found in our DFT code, and keeps it with the hole. Of the charges that stayed at the defect, those given are up to three that HSE06 has lowest as the Fermi level crosses the gap of Si₀.₇₅Ge₀.₂₅, with the one at its top, and the neutral one of a bare O vacancy. None under −4 was tried, and those over +4 only for some impurities and added protons. The defect's own images are removed by that model too, with static permittivities, and its cell is lined up with the clean stack at the far atoms. Each binding energy is calculated as a difference from the same line in a gas, and put on an absolute scale by the measured Si 2p at 107.3 eV in SiH₄ (as given in Ozaki, arXiv:1607.05544, 2016). A shift uses no measured value. The valence edge of Si₀.₇₅Ge₀.₂₅ is its bulk's, at the layer's middle in the clean stack, in each functional's own bands, and a crystal's includes spin–orbit coupling. Its distance from this cell's last filled level is our DFT code's, with r²SCAN's for PBEsol. A measurement from the Fermi level is higher by that level's height over the edge. Against measurements, this study's HSE06 values (r²SCAN's at metals) were off on average by 0.32 eV (28.4%) in 55 shifts of atoms at interfaces or defects (with the right sign in 50 of the 51 of 0.3 eV or more), 0.33 eV (12.1%) in 16 shifts between layers (with the right sign in 16 of the 16 of 0.3 eV or more) and 0.42 eV (42% of a typical shift of 1 eV) in 38 lines counted from another element's or from a metal's Fermi level. Our marks are 25% with nine right signs in ten for each of the first two groups, and 0.5 eV for the third. By those, the first misses. Without GeO₂'s values, whose miss led us to change Ge's PAW file, the first group was 0.29 eV (26.6%) off, and the first misses. 49 more measured values have no calculated one. A measured peak's assignment to a bonding is itself often inferred, and some were measured on another shell, as Ga's and Ge's 3d. Of the shifts in the first two groups, Si's 36 were 0.20 eV (10.8%) off. As a test of the frozen core, HSE06's shifts between gas molecules were set against all-electron ΔSCF in PySCF: Si 2p was, on average over 5 shifts, 0.26 eV (12%) too large. Each value is one atom's, in one small model, and atoms of one bonding differ by a few tenths of an eV in a glass. The core is frozen but for the hole."], "members": [{"member": "interstitial H, 0.9 Å into the Si₀.₇₅Ge₀.₂₅ from interface 1: Si96, 4.6 Å from the defect's centre, with bonds to two O, one Ge and one Si"}, {"member": "interstitial H, 6.6 Å into the Si₀.₇₅Ge₀.₂₅ from interface 4: Si52, 3.3 Å from the defect's centre, with bonds to two Ge and two Si", "HSE06": 0.39, "PBEsol": 0.3}]}, {"quantity": "the change that the defect makes in an atom's O 1s binding energy, in eV, with the defect in charge −1", "methods_and_checks": ["XPS binding energies by ΔSCF in VASP 6.6.1, with plane waves to 420 eV and PAW potentials, in the screened hybrid HSE06, the meta-GGA r²SCAN and the GGA PBEsol, each self-consistent. A binding energy is the total energy with one core electron taken from one atom, less the ground state's, with the atoms held. The valence electrons relax about the hole. The hole is spherical and has no spin, and the other core electrons are frozen, so there are no multiplets, spin–orbit splittings, satellites or widths. The structures were relaxed beforehand in our DFT code's HSE06. The runs have the one k-point (¼, ¼, ¼). The electron leaves the cell, and the hole's periodic images are removed by this study's own solution of Komsa and Pasquarello's model, with the layers' calculated optical permittivities. That leaves a lone hole at its nearest interface, with the thick layer on each side going on for ever, and with any layer of under 8.5 Å between them as it is. No layer has free carriers. The defect has the lowest form that a search found near its site, from starts that were built by rule or proposed by learned potentials. It's named as it was built, and its bonds show what it became. Only a few of the added and near atoms have a hole. Most near ones were picked for a bond to an added atom or for the largest change of their potential in our DFT code, so they aren't typical. Each charge has the spin that a search for lower electronic states found in our DFT code, and keeps it with the hole. Of the charges that stayed at the defect, those given are up to three that HSE06 has lowest as the Fermi level crosses the gap of Si₀.₇₅Ge₀.₂₅, with the one at its top, and the neutral one of a bare O vacancy. None under −4 was tried, and those over +4 only for some impurities and added protons. The defect's own images are removed by that model too, with static permittivities, and its cell is lined up with the clean stack at the far atoms. Each binding energy is calculated as a difference from the same line in a gas, and put on an absolute scale by the measured O 1s at 539.9 eV in H₂O (as given in Huang, J. Chem. Theory Comput., 20, 7990, 2024). A shift uses no measured value. The valence edge of Si₀.₇₅Ge₀.₂₅ is its bulk's, at the layer's middle in the clean stack, in each functional's own bands, and a crystal's includes spin–orbit coupling. Its distance from this cell's last filled level is our DFT code's, with r²SCAN's for PBEsol. A measurement from the Fermi level is higher by that level's height over the edge. Against measurements, this study's HSE06 values (r²SCAN's at metals) were off on average by 0.32 eV (28.4%) in 55 shifts of atoms at interfaces or defects (with the right sign in 50 of the 51 of 0.3 eV or more), 0.33 eV (12.1%) in 16 shifts between layers (with the right sign in 16 of the 16 of 0.3 eV or more) and 0.42 eV (42% of a typical shift of 1 eV) in 38 lines counted from another element's or from a metal's Fermi level. Our marks are 25% with nine right signs in ten for each of the first two groups, and 0.5 eV for the third. By those, the first misses. Without GeO₂'s values, whose miss led us to change Ge's PAW file, the first group was 0.29 eV (26.6%) off, and the first misses. 49 more measured values have no calculated one. A measured peak's assignment to a bonding is itself often inferred, and some were measured on another shell, as Ga's and Ge's 3d. Of the shifts in the first two groups, O's 12 were 0.50 eV (32.1%) off. As a test of the frozen core, HSE06's shifts between gas molecules were set against all-electron ΔSCF in PySCF: O 1s was, on average over 15 shifts, 0.02 eV (1%) off. Each value is one atom's, in one small model, and atoms of one bonding differ by a few tenths of an eV in a glass. The core is frozen but for the hole."], "members": [{"member": "interstitial H, 1.4 Å into the amorphous SiO₂ from interface 1: O97, 5.7 Å from the defect's centre, with bonds to two Si"}, {"member": "interstitial H, 2.2 Å into the amorphous SiO₂ from interface 1: O156, 4.0 Å from the defect's centre, with bonds to two Si", "note": "With the defect in charge −1, Si138 lies 1.3 Å from its own site in the clean stack; 4 bonds beyond the defect's own atoms have formed or broken, so the changes include a rearrangement of the stack.", "HSE06": -0.23, "r²SCAN": -0.22, "PBEsol": -0.21}]}, {"quantity": "the change that the defect makes in an atom's Si 2p binding energy, in eV, with the defect in charge −1", "methods_and_checks": ["XPS binding energies by ΔSCF in VASP 6.6.1, with plane waves to 420 eV and PAW potentials, in the screened hybrid HSE06, the meta-GGA r²SCAN and the GGA PBEsol, each self-consistent. A binding energy is the total energy with one core electron taken from one atom, less the ground state's, with the atoms held. The valence electrons relax about the hole. The hole is spherical and has no spin, and the other core electrons are frozen, so there are no multiplets, spin–orbit splittings, satellites or widths. The structures were relaxed beforehand in our DFT code's HSE06. The runs have the one k-point (¼, ¼, ¼). The electron leaves the cell, and the hole's periodic images are removed by this study's own solution of Komsa and Pasquarello's model, with the layers' calculated optical permittivities. That leaves a lone hole at its nearest interface, with the thick layer on each side going on for ever, and with any layer of under 8.5 Å between them as it is. No layer has free carriers. The defect has the lowest form that a search found near its site, from starts that were built by rule or proposed by learned potentials. It's named as it was built, and its bonds show what it became. Only a few of the added and near atoms have a hole. Most near ones were picked for a bond to an added atom or for the largest change of their potential in our DFT code, so they aren't typical. Each charge has the spin that a search for lower electronic states found in our DFT code, and keeps it with the hole. Of the charges that stayed at the defect, those given are up to three that HSE06 has lowest as the Fermi level crosses the gap of Si₀.₇₅Ge₀.₂₅, with the one at its top, and the neutral one of a bare O vacancy. None under −4 was tried, and those over +4 only for some impurities and added protons. The defect's own images are removed by that model too, with static permittivities, and its cell is lined up with the clean stack at the far atoms. Each binding energy is calculated as a difference from the same line in a gas, and put on an absolute scale by the measured Si 2p at 107.3 eV in SiH₄ (as given in Ozaki, arXiv:1607.05544, 2016). A shift uses no measured value. The valence edge of Si₀.₇₅Ge₀.₂₅ is its bulk's, at the layer's middle in the clean stack, in each functional's own bands, and a crystal's includes spin–orbit coupling. Its distance from this cell's last filled level is our DFT code's, with r²SCAN's for PBEsol. A measurement from the Fermi level is higher by that level's height over the edge. Against measurements, this study's HSE06 values (r²SCAN's at metals) were off on average by 0.32 eV (28.4%) in 55 shifts of atoms at interfaces or defects (with the right sign in 50 of the 51 of 0.3 eV or more), 0.33 eV (12.1%) in 16 shifts between layers (with the right sign in 16 of the 16 of 0.3 eV or more) and 0.42 eV (42% of a typical shift of 1 eV) in 38 lines counted from another element's or from a metal's Fermi level. Our marks are 25% with nine right signs in ten for each of the first two groups, and 0.5 eV for the third. By those, the first misses. Without GeO₂'s values, whose miss led us to change Ge's PAW file, the first group was 0.29 eV (26.6%) off, and the first misses. 49 more measured values have no calculated one. A measured peak's assignment to a bonding is itself often inferred, and some were measured on another shell, as Ga's and Ge's 3d. Of the shifts in the first two groups, Si's 36 were 0.20 eV (10.8%) off. As a test of the frozen core, HSE06's shifts between gas molecules were set against all-electron ΔSCF in PySCF: Si 2p was, on average over 5 shifts, 0.26 eV (12%) too large. Each value is one atom's, in one small model, and atoms of one bonding differ by a few tenths of an eV in a glass. The core is frozen but for the hole."], "members": [{"member": "interstitial H, 1.4 Å into the amorphous SiO₂ from interface 1: Si85, 5.6 Å from the defect's centre, with bonds to three Si and one Ge"}, {"member": "interstitial H, 1.4 Å into the amorphous SiO₂ from interface 1: Si96, bonded to the added H, with bonds to two O, one Ge and one H", "HSE06": -0.4}, {"member": "interstitial H, 2.2 Å into the amorphous SiO₂ from interface 1: Si138, bonded to the added H, with bonds to three O and one H", "note": "With the defect in charge −1, Si138 lies 1.3 Å from its own site in the clean stack; 4 bonds beyond the defect's own atoms have formed or broken, so the changes include a rearrangement of the stack.", "HSE06": -0.49, "PBEsol": -0.44}, {"member": "interstitial H, 7.5 Å into the Si₀.₇₅Ge₀.₂₅ from interface 4: Si39, 2.4 Å from the defect's centre, with bonds to three Si and one Ge", "HSE06": -0.31, "r²SCAN": -0.3, "PBEsol": -0.25}, {"member": "interstitial H, 7.5 Å into the Si₀.₇₅Ge₀.₂₅ from interface 4: Si47, 2.6 Å from the defect's centre, with bonds to four Si", "HSE06": -0.5, "PBEsol": -0.4}, {"member": "interstitial H, 7.5 Å into the Si₀.₇₅Ge₀.₂₅ from interface 4: Si52, bonded to the added H, with bonds to two Ge, two Si and one H", "HSE06": -0.45, "r²SCAN": -0.45, "PBEsol": -0.4}]}]}